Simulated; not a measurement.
{"series": "Permittivity and gap: perovskite SrTiO₃ with 4 La for Sr in 8 formula units, made neutral, with its cations in a quasi-random order, stress-free", "what_changes": "what makes it neutral", "about": "These values are gathered from the members' own records, and the series may have further members that aren't given here. A pair of members is compared in the methods that have both. The methods disagree on it if two put it in opposite orders, each by more than any stated margin, and it's otherwise too close to tell if one is within that margin. Signs are counted likewise. A percentage is null where the mean size is within the margin. Agreement between methods doesn't show that they're right.", "quantities": [{"quantity": "1000 over the mean static permittivity", "methods_and_checks": ["DFT in VASP at 0 K, in small ordered cells, from structures that the learned potential PET-MAD proposed. Each functional has its own relaxations. A ferroelectric cell's permittivity is that of one frozen domain. So a dopant or strain that makes it more polar can lower it here, and yet raise it at room temperature, by bringing the Curie point nearer. No such permittivity has a check against measurements. Of the checks against measurements that bear on such cells, r²SCAN+rVV10 passed 2 and missed 3, as the members' records say. It missed the check of changes with doping and alloying. A doped cell is one arrangement in one shape of cell, either of which can decide the sign of a change. Undoped SrTiO₃ is slightly ferroelectric here in r²SCAN+rVV10 and PBEsol, but not in the LDA, so a change that undoes this can raise its permittivity. The real crystal isn't polar even when cold, because of its ions' quantum motion, which is left out here."], "members": [{"member": "4 Al for Ti", "note": "As the cell repeats, its added La and Al atoms form an endless network of sites under 4 Å apart. By formal charges, its ions' shifts give a polarisation in µC/cm² of 1.2 in r²SCAN+rVV10, 1.4 in PBEsol and 1.4 in the LDA.", "r²SCAN+rVV10": 23.3, "PBEsol": 21.0, "LDA": 24.4}, {"member": "4 Ga for Ti", "note": "As the cell repeats, its added La and Ga atoms form an endless network of sites under 4 Å apart. By formal charges, its ions' shifts give a polarisation in µC/cm² of 1.8 in r²SCAN+rVV10, 2.8 in PBEsol and 1.8 in the LDA. Its own record lists a doubt.", "r²SCAN+rVV10": 17.3, "PBEsol": 15.4, "LDA": 19.3}, {"member": "4 Sc for Ti", "note": "As the cell repeats, its added La and Sc atoms form an endless network of sites under 4 Å apart. By formal charges, its ions' shifts give a polarisation in µC/cm² of 10.4 in r²SCAN+rVV10, 11.6 in PBEsol and 9.7 in the LDA. Its own record lists a doubt.", "r²SCAN+rVV10": 19.5, "PBEsol": 20.0, "LDA": 17.1}], "agreement": {"margin": 0.4, "all methods": {"on_each_member's_sign": {"agree": 3, "disagree": 0}, "on_each_pair's_order": {"agree": 2, "disagree": 1}}, "PBEsol against r²SCAN+rVV10": {"on_each_member's_sign": {"agree": 3, "disagree": 0}, "on_each_pair's_order": {"agree": 3, "disagree": 0}, "mean_difference": -1.23, "mean_absolute_difference_as_percent_of_the_mean_size": 7.8, "mean_absolute_difference_in_changes_between_members_as_percent_of_their_mean_size": 46.7}, "LDA against r²SCAN+rVV10": {"on_each_member's_sign": {"agree": 3, "disagree": 0}, "on_each_pair's_order": {"agree": 2, "disagree": 1}, "mean_difference": 0.233, "mean_absolute_difference_as_percent_of_the_mean_size": 9.2, "mean_absolute_difference_in_changes_between_members_as_percent_of_their_mean_size": 73.3}}}, {"quantity": "the permittivity between fields of ±1 MV/cm along the most polarisable axis", "methods_and_checks": ["DFT in VASP at 0 K, in small ordered cells, from structures that the learned potential PET-MAD proposed. Each functional has its own relaxations. Of the checks against measurements that bear on such cells, r²SCAN+rVV10 passed none and missed 1, as the members' records say. A doped cell is one arrangement in one shape of cell, either of which can decide the sign of a change."], "members": [{"member": "4 Al for Ti", "note": "As the cell repeats, its added La and Al atoms form an endless network of sites under 4 Å apart.", "r²SCAN+rVV10": 42.9, "PBEsol": 47.1, "LDA": 40.9}, {"member": "4 Ga for Ti", "note": "As the cell repeats, its added La and Ga atoms form an endless network of sites under 4 Å apart. Its own record lists a doubt.", "r²SCAN+rVV10": 57.2, "PBEsol": 63.5, "LDA": 51.5}, {"member": "4 Sc for Ti", "note": "As the cell repeats, its added La and Sc atoms form an endless network of sites under 4 Å apart. The field switches it in every functional. Its own record lists a doubt.", "r²SCAN+rVV10": 95.3, "PBEsol": 99.8, "LDA": 84.6}], "agreement": {"margin": 2.5, "all methods": {"on_each_member's_sign": {"agree": 3, "disagree": 0}, "on_each_pair's_order": {"agree": 3, "disagree": 0}}, "PBEsol against r²SCAN+rVV10": {"on_each_member's_sign": {"agree": 3, "disagree": 0}, "on_each_pair's_order": {"agree": 3, "disagree": 0}, "mean_difference": 5.0, "mean_absolute_difference_as_percent_of_the_mean_size": 7.7, "mean_absolute_difference_in_changes_between_members_as_percent_of_their_mean_size": 4.0}, "LDA against r²SCAN+rVV10": {"on_each_member's_sign": {"agree": 3, "disagree": 0}, "on_each_pair's_order": {"agree": 3, "disagree": 0}, "mean_difference": -6.13, "mean_absolute_difference_as_percent_of_the_mean_size": 9.4, "mean_absolute_difference_in_changes_between_members_as_percent_of_their_mean_size": 16.6}}}, {"quantity": "the gap, in eV", "methods_and_checks": ["DFT in VASP at 0 K, in small ordered cells, from structures that the learned potential PET-MAD proposed. Each functional has its own relaxations, but for the hybrids and any G₀W₀, which are on the r²SCAN+rVV10 structures. Of the checks against measurements that bear on such cells, HSE06 passed 1 and missed none, as the members' records say. A doped cell is one arrangement in one shape of cell, either of which can decide the sign of a change."], "members": [{"member": "4 Al for Ti", "note": "As the cell repeats, its added La and Al atoms form an endless network of sites under 4 Å apart.", "r²SCAN+rVV10": 2.73, "PBEsol": 2.41, "LDA": 2.41, "HSE06": 3.91, "dielectric-dependent hybrid": 4.09}, {"member": "4 Ga for Ti", "note": "As the cell repeats, its added La and Ga atoms form an endless network of sites under 4 Å apart. Its own record lists a doubt.", "r²SCAN+rVV10": 2.91, "PBEsol": 2.55, "LDA": 2.53, "HSE06": 4.1, "dielectric-dependent hybrid": 4.22}, {"member": "4 Sc for Ti", "note": "As the cell repeats, its added La and Sc atoms form an endless network of sites under 4 Å apart. Its own record lists a doubt.", "r²SCAN+rVV10": 2.9, "PBEsol": 2.55, "LDA": 2.41, "HSE06": 4.1, "dielectric-dependent hybrid": 4.23}], "agreement": {"margin": 0.02, "all methods": {"on_each_member's_sign": {"agree": 3, "disagree": 0}, "on_each_pair's_order": {"agree": 1, "disagree": 0, "too_close_to_tell": 2}}, "PBEsol against r²SCAN+rVV10": {"on_each_member's_sign": {"agree": 3, "disagree": 0}, "on_each_pair's_order": {"agree": 2, "disagree": 0, "too_close_to_tell": 1}, "mean_difference": -0.343, "mean_absolute_difference_as_percent_of_the_mean_size": 12.1, "mean_absolute_difference_in_changes_between_members_as_percent_of_their_mean_size": 22.2}, "LDA against r²SCAN+rVV10": {"on_each_member's_sign": {"agree": 3, "disagree": 0}, "on_each_pair's_order": {"agree": 1, "disagree": 0, "too_close_to_tell": 2}, "mean_difference": -0.397, "mean_absolute_difference_as_percent_of_the_mean_size": 13.9, "mean_absolute_difference_in_changes_between_members_as_percent_of_their_mean_size": 94.4}, "HSE06 against r²SCAN+rVV10": {"on_each_member's_sign": {"agree": 3, "disagree": 0}, "on_each_pair's_order": {"agree": 2, "disagree": 0, "too_close_to_tell": 1}, "mean_difference": 1.19, "mean_absolute_difference_as_percent_of_the_mean_size": 41.8, "mean_absolute_difference_in_changes_between_members_as_percent_of_their_mean_size": 11.1}, "dielectric-dependent hybrid against r²SCAN+rVV10": {"on_each_member's_sign": {"agree": 3, "disagree": 0}, "on_each_pair's_order": {"agree": 2, "disagree": 0, "too_close_to_tell": 1}, "mean_difference": 1.33, "mean_absolute_difference_as_percent_of_the_mean_size": 46.8, "mean_absolute_difference_in_changes_between_members_as_percent_of_their_mean_size": 27.8}}}]}